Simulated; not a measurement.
{"formula": "Ba2GdCu5S6", "space_group": "C2/m", "property": "Mössbauer parameters", "of": {"nucleus": "155Gd"}, "method": {"name": "r²SCAN", "program": "dft", "known_error": "In our tests its isomer shifts missed 17 measured ones by 0.02 mm/s on average, of a range of 0.7."}, "notes": ["The parameters are for atoms at rest. Velocities are for the γ ray of 86.5 keV. The coupling is eQVzz, for the ground level's tabulated quadrupole moment Q of +1270 mb (Stone, IAEA, INDC(NDS)-0833, 2021).", "The isomer shift is against a source in SmPd₃, from the density at the nucleus by a straight line that is fitted to the measured shifts of 17 sites. Thirteen of those sites are in closely related silicides, and none is in an oxide. In our tests on three metals, Vzz was 0.4 to 1.6 times the measured one.", "Spin–orbit coupling is left out, which can move the gradients at and beside Gd. In our tests it moved some heavy elements' by next to nothing, and Bi's in Bi₂Se₃ by over half.", "The gradients are those of the magnetic state, whose order, uneven filling of the orbitals or slight distortion can give a site a gradient or an asymmetry that the structure's symmetry forbids.", "The remaining notes are on the crystal's structure and ground state.", "The gap in r²SCAN is typically 20 to 30% too narrow, by our tests.", "r²SCAN can choose the wrong magnetic order, or give one to a crystal that really has none."], "structure": {"cell": {"a": 13.79, "b": 4.035, "c": 10.208, "beta": 91.79}, "sites": [["Ba", "4i", 0.2604, 0, 0.7701], ["Gd", "2a", 0, 0, 0], ["Cu", "2d", 0, 0.5, 0.5], ["Cu", "4i", 0.1135, 0, 0.4725], ["Cu", "4i", 0.4691, 0, 0.2489], ["S", "4i", 0.0626, 0, 0.2576], ["S", "4i", 0.3498, 0, 0.4272], ["S", "4i", 0.3694, 0, 0.0601]], "relaxed_in": "r²SCAN", "starting_structure": "a guess, made by putting other elements into another crystal's structure, and relaxing or resizing it with learned potentials"}, "values": {"sites": {"Gd": {"isomer_shift_mm_per_s": 0.56, "quadrupole_coupling_mm_per_s": -1.23, "Vzz_1e21_V_per_m2": -2.8, "asymmetry": 0.46, "Vzz_axis": "along b"}}}, "ground_state": {"method": "r²SCAN", "program": "dft", "energy_above_hull_meV_per_atom": 3, "magnetic_order": "antiferromagnetic"}, "notes_on_the_results": {"notes": ["No hyperfine field is given, since in our tests at Eu and Gd its contact part was 3 to 8 times the whole measured field."]}, "run_times": {"this_property": ["r²SCAN single point with electric field gradients (28 atoms, 90 k-points, spin-polarised): 61 s on 16 vCPUs (AMD EPYC)."]}}